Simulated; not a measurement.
{"formula": "MnI2", "space_group": "P-3m1", "property": "the gap in a hybrid made for molecules, with unscreened exchange at long range", "method": {"name": "a long-range corrected hybrid, starting from the crystal as relaxed in r²SCAN+U+rVV10 (U = 1.7 eV on Mn)", "program": "dft", "settings": {"hybrid": "CAM-B3LYP"}, "run_in": "CAM-B3LYP", "as_run": ["The DFT code calculated the crystal as relaxed in r²SCAN+U+rVV10, with no atom moved and in its magnetic order, in CAM-B3LYP, which has 19% exact exchange at short range and 65% at long range, with parameters fitted to molecules."], "in_general": "CAM-B3LYP (Yanai et al., 2004) and LC-ωPBE (Vydrov and Scuseria, 2006) lack a crystal's screening. Spin–orbit coupling and zero-point motion are left out. Allowing for those, in our tests CAM-B3LYP's gaps were 1 to 3 eV too wide in semiconductors and main-group oxides, and LC-ωPBE's 4 to 5, reaching 5 and 7 with partly filled d shells. CAM-B3LYP was within about 1 eV in alkali halides and alkaline-earth fluorides. The DFT code gives the levels and the moments. Our own scripts find the band edges, taking levels between the k-mesh's points from a like hybrid of shorter range.", "caveats": ["Spin–orbit coupling, which is left out, may narrow this gap. In our tests on 207 iodides, pooled over methods from PBE and r²SCAN to hybrids and G₀W₀, it took 0.2 eV off the gap in the median, and up to 0.5."]}, "structure": {"cell": {"a": 4.144, "c": 6.843}, "sites": [["Mn", "1a", 0, 0, 0], ["I", "2d", "1/3", "2/3", 0.2438]], "relaxed_in": "r²SCAN+U+rVV10 (U = 1.7 eV on Mn)", "starting_structure": "a calculated one from the Materials Project"}, "values": {"band_gap_by_CAM-B3LYP_in_eV": 6.03}, "notes_on_the_results": {"notes": ["The DFT code calculated the crystal as relaxed in r²SCAN+U+rVV10, with no atom moved and in its magnetic order, in CAM-B3LYP, which has 19% exact exchange at short range and 65% at long range, with parameters fitted to molecules.", "Band gap (CAM-B3LYP): 6.03 eV, indirect. The least direct gap is 6.31 eV. That is in the zone of the magnetic cell, which is twice as large as the crystal's primitive cell and folds its bands. Spin–orbit coupling, which is left out, may narrow this gap. In our tests on 207 iodides, pooled over methods from PBE and r²SCAN to hybrids and G₀W₀, it took 0.2 eV off the gap in the median, and up to 0.5. r²SCAN+U+rVV10's own gap is 2.82 eV, and its least direct gap is 3.05 eV.", "Moments in CAM-B3LYP: Mn 4.62 (4.63 before) μB, with a net moment of 0.00 μB per formula unit."]}, "run_times": {"this_calculation": ["CAM-B3LYP single point (6 atoms, 50 k-points, spin-polarised): 47 s on 16 vCPUs (Intel Xeon).", "The DFT code, double-range-separated hybrid single point with band energies (6 atoms, 50 k-points, bands at 3 k-points, spin-polarised): 58 s on 16 vCPUs (Intel Xeon).", "Together these used 28 vCPU-minutes."]}}